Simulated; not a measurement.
{"formula": "ScSbSe", "space_group": "P4/nmm", "property": "electric field gradients and quadrupole couplings", "method": {"name": "r²SCAN", "program": "dft", "known_error": "In our tests on 74 crystals, 83 quadrupole couplings of various elements lay typically 10% from the measured ones, and within 25% four times in five, though small ones can be far off."}, "notes": ["The gradients are for atoms at rest. Vzz is the tensor's principal value of largest size. A coupling is the size of eQVzz/h, for the isotope's tabulated quadrupole moment Q (Stone, IAEA, INDC(NDS)-0833, 2021).", "Spin–orbit coupling is left out, which can move the gradients at and beside Sb. In our tests it moved some heavy elements' by next to nothing, and Bi's in Bi₂Se₃ by over half."], "caution": "Some of these results are doubtful; see the notes after them.", "values": {"sites": {"Sc": {"Vzz_1e21_V_per_m2": -1.32, "asymmetry": 0.0, "isotope": "45Sc", "quadrupole_coupling_size_MHz": 7.01, "highest_NQR_line_MHz": 1.5}, "Sb": {"Vzz_1e21_V_per_m2": -28.7, "asymmetry": 0.0, "Vzz_axis": "along c (towards a neighbouring Sc)", "isotope": "121Sb", "quadrupole_coupling_size_MHz": 377, "highest_NQR_line_MHz": 113}, "Se": {"Vzz_1e21_V_per_m2": -2.16, "asymmetry": 0.0}}}, "structure": {"origin_choice": 2, "cell": {"a": 3.855, "c": 9.831}, "sites": [["Sc", "2c", 0.25, 0.25, 0.1325], ["Sb", "2c", 0.25, 0.25, 0.4415], ["Se", "2c", 0.25, 0.25, 0.8557]], "relaxed_in": "r²SCAN", "starting_structure": "a calculated one from the Alexandria database"}, "ground_state": {"method": "r²SCAN", "program": "dft", "energy_above_hull_meV_per_atom": 103, "magnetic_order": "none"}, "notes_on_the_results": {"notes": ["By Löwdin's projections, Sb's p orbital along the axis of Vzz holds 1.34 electrons, and the two across it 1.00 each on average. These counts move charge from anions to cations, so they compare only between sites with like neighbours, and to about 0.03 electron. In our tests such counts followed large changes of a gradient, but not always those of about 10%.", "At Sc and Se, a coarser mesh of k-points may change the gradient by up to a quarter, or by 0.04 × 10²¹ V/m² where it is small."]}, "run_times": {"this_property": ["r²SCAN single point with electric field gradients (6 atoms, 2,700 k-points): 10 s on 16 vCPUs (AMD EPYC).", "r²SCAN single point with electric field gradients (6 atoms, 1,296 k-points): 19 s on 4 vCPUs (AMD EPYC).", "r²SCAN single point (6 atoms, 588 k-points): 19 s on 4 vCPUs (AMD EPYC).", "Together these used 5.2 vCPU-minutes."]}}